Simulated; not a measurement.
{"formula": "Rb4PdSi2O7", "space_group": "P-1", "property": "spin–orbit splittings at the band edges", "method": {"name": "r²SCAN with spin–orbit coupling", "program": "dft", "known_error": "In our tests on 11 semiconductors with no atom heavier than tellurium, r²SCAN's split-off energies were typically 5% under the measured ones (in Carrier and Wei, arXiv:cond-mat/0403409), while its gaps are usually too narrow, and its spin splittings have had only one test against measurement (Sakano et al., arXiv:1205.3005)."}, "notes": ["The bands, and so the gap, were made self-consistent with spin–orbit coupling, with no atom moved.", "The crystal has an inversion, which with time reversal keeps every level twofold, so no band's spins are split.", "Coordinates of k are in the reciprocal axes of the conventional cell.", "The remaining notes are on the crystal's structure and ground state.", "In our tests on compounds of Rh, Ir, Pd, Pt or Au with oxygen or a halogen, the gap in r²SCAN was typically 30 to 50% narrower than HSE06's, which may itself be too wide."], "structure": {"cell": {"a": 6.245, "b": 7.184, "c": 7.205, "alpha": 114.52, "beta": 107.76, "gamma": 99.19}, "sites": [["Rb", "2i", 0.1763, 0.783, 0.4162], ["Rb", "2i", 0.439, 0.7255, 0.957], ["Pd", "1a", 0, 0, 0], ["Si", "2i", 0.2884, 0.2808, 0.4275], ["O", "1h", 0.5, 0.5, 0.5], ["O", "2i", 0.0292, 0.2755, 0.2715], ["O", "2i", 0.3026, 0.2688, 0.6463], ["O", "2i", 0.3256, 0.0711, 0.2416]], "relaxed_in": "r²SCAN", "starting_structure": "a calculated one from the Open Quantum Materials Database"}, "values": {"r²SCAN_gap_without_the_coupling_eV": 2.42, "r²SCAN_gap_with_the_coupling_eV": 2.4, "valence_top_at": "zone-boundary point k = (0, 0, 0.5)", "conduction_bottom_at": "zone-boundary point k = (0, 0.5, −0.5)", "valence_spin_splitting_meV": 0, "valence_spin_splitting_coefficient_α_eV_Å": 0, "conduction_spin_splitting_meV": 0, "conduction_spin_splitting_coefficient_α_eV_Å": 0}, "ground_state": {"method": "r²SCAN", "program": "dft", "energy_above_hull_meV_per_atom": 0, "magnetic_order": "none"}, "notes_on_the_results": {"notes": ["Without the coupling, neither edge is a threefold level that lies clear of the other bands, so no split-off energy is given."]}, "run_times": {"this_property": ["r²SCAN+SOC single point with band energies (14 atoms, 45 k-points, with a search for the band edges over many further k-points): 9 s on 16 vCPUs (AMD EPYC)."]}}